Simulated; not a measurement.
{"formula": "MnCuZnGa", "space_group": "Pmmm", "property": "magnetic ground state among collinear orders", "method": {"name": "r²SCAN", "program": "dft", "known_error": "On metals of V to Ni other than oxides and halides in our tests, it told rightly whether a magnet has a net moment or is an antiferromagnet in 82 of 96, made strong magnets' net moments 14% too large on average, and gave moments to 13 of 22 that have no magnetic order. Its competing phases and elements may have used any of our builds. Put on one zero, their energies agreed within 0.13 meV per atom in nine of ten, but about one magnetic run in fifty ended in another state."}, "notes": ["The moments are spins alone, and a site's is that within a sphere whose radius is about 0.4 of its atom's shortest bond.", "Plain r²SCAN's moments in the antiferromagnetic metals that we tested were about right where the measured ones are large, but 1 to 2 μB too high where those are about 2 μB or less. Plain r²SCAN also gives moments, small or large, to many metals that have no magnetic order."], "caution": "Some of these results are doubtful; see the notes after them.", "structure": {"cell": {"a": 3.697, "b": 3.756, "c": 3.865}, "sites": [["Mn", "1a", 0, 0, 0], ["Cu", "1g", 0, 0.5, 0.5], ["Zn", "1d", 0.5, 0, 0.5], ["Ga", "1f", 0.5, 0.5, 0]], "relaxed_in": "r²SCAN", "starting_structure": "a calculated one from the Alexandria database"}, "values": {"magnetic_order": "antiferromagnetic", "kind_of_order_is_decided_in_this_method": true, "net_moment_μB_per_formula_unit": 0.0, "site_moments_μB": {"Mn": [3.48, -3.48]}, "list_of_orders": [{"order": "the ground state's order (spins opposed in all of the Mn–Mn pairs at 3.60 Å, all at 3.81 Å and none at 3.91 Å)", "energy_meV_per_magnetic_atom": -66}, {"order": "spins opposed in all of the Mn–Mn pairs at 3.60 Å, none at 3.81 Å and none at 3.91 Å", "energy_meV_per_magnetic_atom": -9.4}, {"order": "spins opposed in all of the Mn–Mn pairs at 3.60 Å, none at 3.81 Å and all at 3.91 Å", "energy_meV_per_magnetic_atom": -0.3}, {"order": "parallel spins", "energy_meV_per_magnetic_atom": 0}]}, "ground_state": {"method": "r²SCAN", "program": "dft", "energy_above_hull_meV_per_atom": 32}, "notes_on_the_results": {"notes": ["By their coarse meshes of k-points, the list's energies can be several meV off.", "Spins are opposed in all of the Mn–Mn pairs at 3.70 Å and in all at 3.76 Å. The spins form alternating (110) layers, 2.6 Å apart.", "This is the lowest state found from eight collinear starts. The list's distances and energies, per Mn, are from rougher runs with fewer k-points, on the structure relaxed from parallel spins. With the two compared states relaxed and with the full k-points, this state lies 80 meV per Mn below parallel spins. The list leaves out further states, from +31 up."]}}